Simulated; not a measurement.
{"formula": "Fe5O7", "space_group": "Cm", "property": "a calculation that gave no result", "of": {"calculation": "magnetocrystalline anisotropy", "settings": {"functional": "r2SCAN", "self-consistent": false}}, "method": {"name": "magnetocrystalline anisotropy, for the crystal as relaxed in r²SCAN+U (U = 2.5 eV on Fe)", "program": "dft"}, "notes": ["The remaining notes are on the crystal's structure and ground state.", "In our tests on oxides, the gap in r²SCAN with a U missed measured ones by 0.5 eV on average, and was about as often too wide as too narrow.", "r²SCAN+U can choose the wrong magnetic order, or give one to a crystal that really has none.", "With a U, an order of the d orbitals can distort a crystal far more than it really does."], "structure": {"cell": {"a": 9.618, "b": 2.882, "c": 8.766, "beta": 105.06}, "sites": [["Fe", "2a", 0, 0, 0], ["Fe", "2a", 0.1067, 0, 0.4028], ["Fe", "2a", 0.2171, 0, 0.826], ["Fe", "2a", 0.4116, 0, 0.5965], ["Fe", "2a", 0.8072, 0, 0.2221], ["O", "2a", 0.062, 0, 0.6267], ["O", "2a", 0.1435, 0, 0.1955], ["O", "2a", 0.369, 0, 0.0422], ["O", "2a", 0.4572, 0, 0.3697], ["O", "2a", 0.6069, 0, 0.9083], ["O", "2a", 0.7632, 0, 0.4692], ["O", "2a", 0.844, 0, 0.7705]], "relaxed_in": "r²SCAN+U (U = 2.5 eV on Fe)", "starting_structure": "a calculated one from the Materials Project"}, "ground_state": {"method": "r²SCAN+U", "program": "dft", "energy_above_hull_meV_per_atom": 126, "magnetic_order": "ferrimagnetic"}, "notes_on_the_results": {"notes": ["The anisotropy is not settled, since the spins' response to spin–orbit coupling comes out unstable. An unstable response may be the method's fault, or the calculated collinear order may be no minimum.", "The remaining notes are on the crystal's structure and ground state.", "The crystal's relaxation began in space group C2/m with 12 atoms in the primitive cell, and didn't keep that symmetry."]}, "run_times": {"this_calculation": ["r²SCAN single point with force-theorem magnetic anisotropy, stopped by an error, 3 runs (12 atoms, 144 k-points, spin-polarised): 33 to 98 s each on 16 vCPUs, summing to 3.0 min."]}}